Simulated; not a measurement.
{"formula": "Sc3NiSi3", "space_group": "C2/m", "property": "shifts of the vibrations at Γ with pressure", "method": {"name": "harmonic modes at Γ, from force constants by perturbation theory in r²SCAN, in cells with 2% less and more volume, with the shape and atoms relaxed", "program": "The DFT code, with our own scripts for the modes and their slopes", "known_error": "In our only test on a metal, Sb, the slope was nearly twice the measured one, while in 14 insulators without moments, half of 62 measured slopes, all under 10 cm⁻¹ per GPa, were met within 0.4."}, "notes": ["A Grüneisen parameter is −d ln ν/d ln V, and a slope is that times the frequency over the bulk modulus, both at zero pressure and 0 K.", "In our tests, two codes' Grüneisen parameters differed by up to 0.15 for lines above 170 cm⁻¹, and mostly by up to 0.4 for those from 90 to 150, and none under 90 was compared. For a line near 90 cm⁻¹ that pressure softens fast, they were −5.9 and −4.4.", "In our tests on 20 non-magnetic metals in r²SCAN, 1.5 times the k-points along each axis changed the highest line's Grüneisen parameter by 3% or less in 18, and by 10 and 14% in the other two.", "The cell's angles change too, so the axes' changes needn't add up to the volume's.", "The k-points can move a metal's low modes far: in our tests a denser mesh raised one by half in one metal, and made a large imaginary one real in another."], "caution": "Some of these results are doubtful; see the notes after them.", "structure": {"cell": {"a": 9.789, "b": 3.975, "c": 12.787, "beta": 110.3}, "sites": [["Sc", "4i", 0.0263, 0, 0.3795], ["Sc", "4i", 0.1002, 0, 0.9209], ["Sc", "4i", 0.2431, 0, 0.2266], ["Ni", "4i", 0.2555, 0, 0.5954], ["Si", "4i", 0.3664, 0, 0.4546], ["Si", "4i", 0.382, 0, 0.924], ["Si", "4i", 0.4596, 0, 0.7627]], "relaxed_in": "r²SCAN", "starting_structure": "a calculated one from the Materials Project"}, "values": {"highest_mode_slope_cm-1_per_GPa": 5.8, "highest_mode_gruneisen_parameter": 1.75, "least_gruneisen_parameter_of_modes_from_50_cm-1": 0.8, "modes": [{"frequency_cm-1": 109, "symmetry": "Bu", "allowed_in": "infrared", "gruneisen_parameter": 0.8, "slope_cm-1_per_GPa": 0.7, "kinetic_energy_and_motion": "Sc 41%, Si 31%, Ni 28%"}, {"frequency_cm-1": 110, "symmetry": "Ag", "allowed_in": "Raman", "gruneisen_parameter": 1.5, "slope_cm-1_per_GPa": 1.4, "kinetic_energy_and_motion": "Sc 42%, Ni 42%, Si 16%"}, {"frequency_cm-1": 111, "symmetry": "Au", "allowed_in": "infrared", "gruneisen_parameter": 1.6, "slope_cm-1_per_GPa": 1.5, "kinetic_energy_and_motion": "Sc 39%, Ni 34%, Si 27%"}, {"frequency_cm-1": 116, "symmetry": "Ag", "allowed_in": "Raman", "gruneisen_parameter": 0.9, "slope_cm-1_per_GPa": 0.9, "kinetic_energy_and_motion": "Ni 54%, Sc 24%, Si 22%"}, {"frequency_cm-1": 118, "symmetry": "Bg", "allowed_in": "Raman", "gruneisen_parameter": 1.5, "slope_cm-1_per_GPa": 1.5, "kinetic_energy_and_motion": "Ni 66%, Si 18%, Sc 16%"}, {"frequency_cm-1": 158, "symmetry": "Bg", "allowed_in": "Raman", "gruneisen_parameter": 1.7, "slope_cm-1_per_GPa": 2.3, "kinetic_energy_and_motion": "Sc 57%, Si 24%, Ni 18%"}, {"frequency_cm-1": 169, "symmetry": "Ag", "allowed_in": "Raman", "gruneisen_parameter": 1.3, "slope_cm-1_per_GPa": 1.8, "kinetic_energy_and_motion": "Sc 80%, Si 18%"}, {"frequency_cm-1": 170, "symmetry": "Bu", "allowed_in": "infrared", "gruneisen_parameter": 1.55, "slope_cm-1_per_GPa": 2.2, "kinetic_energy_and_motion": "Ni 44%, Sc 43%"}, {"frequency_cm-1": 174, "symmetry": "Bu", "allowed_in": "infrared", "gruneisen_parameter": 1.53, "slope_cm-1_per_GPa": 2.2, "kinetic_energy_and_motion": "Sc 79%, Si 19%"}, {"frequency_cm-1": 180, "symmetry": "Ag", "allowed_in": "Raman", "gruneisen_parameter": 1.54, "slope_cm-1_per_GPa": 2.4, "kinetic_energy_and_motion": "Ni 61%, Sc 28%"}, {"frequency_cm-1": 206, "symmetry": "Bg", "allowed_in": "Raman", "gruneisen_parameter": 1.43, "slope_cm-1_per_GPa": 2.5, "kinetic_energy_and_motion": "Sc 76%, Si 24%"}, {"frequency_cm-1": 206, "symmetry": "Bu", "allowed_in": "infrared", "gruneisen_parameter": 1.71, "slope_cm-1_per_GPa": 3.0, "kinetic_energy_and_motion": "Sc 71%, Ni 17%"}, {"frequency_cm-1": 206, "symmetry": "Ag", "allowed_in": "Raman", "gruneisen_parameter": 1.65, "slope_cm-1_per_GPa": 2.9, "kinetic_energy_and_motion": "Sc 82%"}, {"frequency_cm-1": 209, "symmetry": "Bu", "allowed_in": "infrared", "gruneisen_parameter": 1.87, "slope_cm-1_per_GPa": 3.3, "kinetic_energy_and_motion": "Sc 56%, Ni 36%"}, {"frequency_cm-1": 212, "symmetry": "Au", "allowed_in": "infrared", "gruneisen_parameter": 1.84, "slope_cm-1_per_GPa": 3.3, "kinetic_energy_and_motion": "Sc 58%, Ni 25%, Si 17%"}, {"frequency_cm-1": 219, "symmetry": "Ag", "allowed_in": "Raman", "gruneisen_parameter": 1.46, "slope_cm-1_per_GPa": 2.7, "kinetic_energy_and_motion": "Sc 85%"}, {"frequency_cm-1": 227, "symmetry": "Ag", "allowed_in": "Raman", "gruneisen_parameter": 1.43, "slope_cm-1_per_GPa": 2.8, "kinetic_energy_and_motion": "Sc 78%, Si 15%"}, {"frequency_cm-1": 228, "symmetry": "Au", "allowed_in": "infrared", "gruneisen_parameter": 1.59, "slope_cm-1_per_GPa": 3.1, "kinetic_energy_and_motion": "Sc 99%"}, {"frequency_cm-1": 229, "symmetry": "Bu", "allowed_in": "infrared", "gruneisen_parameter": 1.36, "slope_cm-1_per_GPa": 2.6, "kinetic_energy_and_motion": "Sc 86%"}, {"frequency_cm-1": 233, "symmetry": "Ag", "allowed_in": "Raman", "gruneisen_parameter": 1.51, "slope_cm-1_per_GPa": 3.0, "kinetic_energy_and_motion": "Sc 80%, Si 20%"}, {"frequency_cm-1": 236, "symmetry": "Bg", "allowed_in": "Raman", "gruneisen_parameter": 1.68, "slope_cm-1_per_GPa": 3.4, "kinetic_energy_and_motion": "Sc 96%"}, {"frequency_cm-1": 276, "symmetry": "Bu", "allowed_in": "infrared", "gruneisen_parameter": 1.76, "slope_cm-1_per_GPa": 4.1, "kinetic_energy_and_motion": "Si 71%, Ni 17%; stretches Ni–Si"}, {"frequency_cm-1": 289, "symmetry": "Bu", "allowed_in": "infrared", "gruneisen_parameter": 1.35, "slope_cm-1_per_GPa": 3.3, "kinetic_energy_and_motion": "Si 78%, Sc 16%"}, {"frequency_cm-1": 296, "symmetry": "Ag", "allowed_in": "Raman", "gruneisen_parameter": 1.66, "slope_cm-1_per_GPa": 4.2, "kinetic_energy_and_motion": "Si 61%, Sc 39%"}, {"frequency_cm-1": 301, "symmetry": "Bu", "allowed_in": "infrared", "gruneisen_parameter": 1.69, "slope_cm-1_per_GPa": 4.3, "kinetic_energy_and_motion": "Si 60%, Sc 40%"}, {"frequency_cm-1": 306, "symmetry": "Ag", "allowed_in": "Raman", "gruneisen_parameter": 1.81, "slope_cm-1_per_GPa": 4.7, "kinetic_energy_and_motion": "Si 76%, Sc 16%; stretches Ni–Si"}, {"frequency_cm-1": 307, "symmetry": "Bg", "allowed_in": "Raman", "gruneisen_parameter": 1.53, "slope_cm-1_per_GPa": 4.0, "kinetic_energy_and_motion": "Si 72%, Sc 28%"}, {"frequency_cm-1": 309, "symmetry": "Au", "allowed_in": "infrared", "gruneisen_parameter": 1.45, "slope_cm-1_per_GPa": 3.8, "kinetic_energy_and_motion": "Si 82%, Sc 16%"}, {"frequency_cm-1": 310, "symmetry": "Bu", "allowed_in": "infrared", "gruneisen_parameter": 1.79, "slope_cm-1_per_GPa": 4.7, "kinetic_energy_and_motion": "Si 76%, Sc 21%"}, {"frequency_cm-1": 319, "symmetry": "Ag", "allowed_in": "Raman", "gruneisen_parameter": 1.64, "slope_cm-1_per_GPa": 4.4, "kinetic_energy_and_motion": "Si 75%, Sc 17%; stretches Ni–Si"}, {"frequency_cm-1": 325, "symmetry": "Bg", "allowed_in": "Raman", "gruneisen_parameter": 1.55, "slope_cm-1_per_GPa": 4.2, "kinetic_energy_and_motion": "Si 74%, Sc 26%"}, {"frequency_cm-1": 330, "symmetry": "Bu", "allowed_in": "infrared", "gruneisen_parameter": 1.48, "slope_cm-1_per_GPa": 4.1, "kinetic_energy_and_motion": "Si 65%, Sc 31%"}, {"frequency_cm-1": 337, "symmetry": "Au", "allowed_in": "infrared", "gruneisen_parameter": 1.54, "slope_cm-1_per_GPa": 4.4, "kinetic_energy_and_motion": "Si 68%, Sc 31%"}, {"frequency_cm-1": 364, "symmetry": "Ag", "allowed_in": "Raman", "gruneisen_parameter": 1.96, "slope_cm-1_per_GPa": 6.0, "kinetic_energy_and_motion": "Si 88%; stretches Si–Si"}, {"frequency_cm-1": 372, "symmetry": "Au", "allowed_in": "infrared", "gruneisen_parameter": 1.64, "slope_cm-1_per_GPa": 5.2, "kinetic_energy_and_motion": "Si 75%, Ni 16%; stretches Ni–Si"}, {"frequency_cm-1": 372, "symmetry": "Ag", "allowed_in": "Raman", "gruneisen_parameter": 1.9, "slope_cm-1_per_GPa": 6.0, "kinetic_energy_and_motion": "Si 88%; stretches Si–Si"}, {"frequency_cm-1": 382, "symmetry": "Bu", "allowed_in": "infrared", "gruneisen_parameter": 1.72, "slope_cm-1_per_GPa": 5.6, "kinetic_energy_and_motion": "Si 92%; stretches Si–Si"}, {"frequency_cm-1": 385, "symmetry": "Bg", "allowed_in": "Raman", "gruneisen_parameter": 1.46, "slope_cm-1_per_GPa": 4.7, "kinetic_energy_and_motion": "Si 84%, Ni 16%; stretches Ni–Si"}, {"frequency_cm-1": 392, "symmetry": "Ag", "allowed_in": "Raman", "gruneisen_parameter": 1.75, "slope_cm-1_per_GPa": 5.8, "kinetic_energy_and_motion": "Si 91%; stretches Si–Si"}], "bulk_modulus_GPa": 118, "percent_change_of_axes_for_1_percent_of_volume": {"a": 0.33, "b": 0.33, "c": 0.35}}, "ground_state": {"method": "r²SCAN", "program": "dft", "energy_above_hull_meV_per_atom": 0, "magnetic_order": "none"}, "notes_on_the_results": {"notes": ["If it's really a metal, free electrons largely hide the infrared lines.", "A separate calculation of its harmonic spectrum, by frozen waves, found no imaginary mode at its own wavevectors."]}, "run_times": {"this_property": ["r²SCAN relaxation in a fixed cell, 5 runs (14 atoms, 441 k-points): from 67 s (4 steps) to 4.3 min (5 steps) on 4 vCPUs, summing to 12 min.", "r²SCAN relaxation in a fixed cell, 2 runs (14 atoms, 441 k-points): 27 s (1 step) and 35 s (2 steps) on 16 vCPUs (Intel Xeon).", "r²SCAN DFPT Γ-point phonons with their ground state, 3 runs (14 atoms, 441 k-points): 1.7 to 2.3 h each on 16 vCPUs (Intel Xeon), summing to 5.9 h.", "Together these used 96 vCPU-hours."]}}